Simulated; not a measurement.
{"formula": "LiBiO2", "space_group": "Ibam", "property": "one free layer's structure and bands, and the energy to peel it off the crystal", "method": {"name": "r²SCAN+rVV10, with HSE06 for the gap that is marked so", "program": "dft", "known_error": "In our tests its exfoliation energies lay within the wide scatter of measurements for three crystals and 35% under the one measurement for a fourth, the gaps of 11 monolayers were on average a fifth narrower than tunnelling spectra give on a substrate (which itself narrows them), and the ionisation energies of three dichalcogenides were within 0.15 eV of the usual values on a substrate, so that with the narrow gaps their affinities came out 0.4 to 0.6 eV too large, while wide-gap BN's ionisation energy was 1.5 eV too small. Those tests were all without HSE06."}, "notes": ["Here k is in the reciprocal vectors of the layer's cell.", "The layer's other figures leave out spin–orbit coupling.", "The layer was relaxed with about 14 Å of vacuum between its images, keeping its symmetry, and wasn't tested for distortions or unstable vibrations. Its cell is converged to about 0.3% by its stress, with any steps made between relaxations in fixed cells.", "The space group and the ground state are the bulk crystal's, as are the sizes of the errors in the later notes, though their warnings about the method hold for the layer too.", "The remaining notes are on the crystal's structure and ground state.", "Without spin–orbit coupling, a wide gap in r²SCAN+rVV10 of an oxide of Bi is typically within about 10% of the measured edge of absorption.", "With spin–orbit coupling a gap in r²SCAN+rVV10 is usually too narrow, so it needn't be nearer the real one than the gap without."], "caution": "Some of these results are doubtful; see the notes after them.", "structure": {"free_layer": {"layer_group_in_its_standard_setting": "pbma", "cell": {"a": 4.651, "b": 5.286, "gamma": 90.0}, "columns": ["element", "x", "y", "height_Å"], "atoms": [["Li", 0.0, 0.25, -0.031], ["Li", 0.5, 0.25, -0.031], ["Li", 0.0, 0.75, 0.031], ["Li", 0.5, 0.75, 0.031], ["Bi", 0.25, 0.491, -2.897], ["Bi", 0.75, 0.009, -2.897], ["Bi", 0.25, 0.991, 2.897], ["Bi", 0.75, 0.509, 2.897], ["O", 0.25, 0.0939, -2.944], ["O", 0.75, 0.4061, -2.944], ["O", 0.25, 0.5082, -0.871], ["O", 0.75, 0.9918, -0.871], ["O", 0.25, 0.0083, 0.871], ["O", 0.75, 0.4918, 0.871], ["O", 0.25, 0.5939, 2.944], ["O", 0.75, 0.9061, 2.944]], "relaxed_in": "r²SCAN+rVV10"}, "bulk_crystal": {"cell": {"a": 5.301, "b": 18.138, "c": 4.658}, "sites": [["Li", "8g", 0, 0.2488, 0.25], ["Bi", "8j", 0.2434, 0.0896, 0], ["O", "8j", 0.153, 0.9167, 0], ["O", "8j", 0.2462, 0.7021, 0]], "relaxed_in": "r²SCAN+rVV10", "starting_structure": "a calculated one from the Materials Project"}}, "values": {"exfoliation_energy_meV_per_Å2": 30.3, "exfoliation_energy_meV_per_atom": 47, "layer_band_gap_eV": 2.98, "layer_gap_is_direct": true, "layer_valence_top_at": "a point near k = (0.35, 0.5)", "layer_conduction_bottom_at": "a point near k = (0.35, 0.5)", "layer_band_gap_hse06_eV": 3.56, "layer_band_gap_with_spin_orbit_eV": 2.71, "layer_ionisation_energy_eV": 5.31, "layer_electron_affinity_eV": 2.33, "layer_magnetic_order": "none", "layer_thickness_between_outermost_nuclei_Å": 5.89, "layer_strain_when_freed_percent": {"least": -0.3, "greatest": -0.2}, "layer_spacing_in_the_crystal_Å": 9.07, "shortest_contact_between_layers_Å": 3.17}, "ground_state": {"method": "r²SCAN+rVV10", "program": "dft", "energy_above_hull_meV_per_atom": 0, "magnetic_order": "none"}, "notes_on_the_results": {"notes": ["Where the edges lie is less sure than the gap, since other valleys may come close.", "In HSE06, by the DFT code, at the same positions and without spin–orbit coupling, the layer's gap is 3.56 eV, direct or nearly so. The crystal's gap in HSE06 is 3.13 eV.", "In the DFT code's r²SCAN+rVV10, the layer's gap is 2.71 eV with spin–orbit coupling and 2.98 eV without.", "The shortest contact between the crystal's layers is Bi–O, which may be partly a chemical bond, unlike those in the van der Waals crystals of our tests."]}, "run_times": {"this_property": ["r²SCAN+rVV10 single point, 8 runs (16 atoms): from 6 s to 22 s (both of those: 75 k-points) on 4 vCPUs, summing to 1.8 min.", "r²SCAN+rVV10 single point (16 atoms, 75 k-points): 8 s on 16 vCPUs (AMD EPYC).", "r²SCAN+rVV10 relaxation in a fixed cell, 4 runs (16 atoms, 25 k-points, cell with vacuum): from 11 s (5 steps) to 70 s (6 steps) on 4 vCPUs, summing to 2.1 min.", "r²SCAN+rVV10 single point with band energies, 2 runs (16 atoms, bands at 56 k-points, cell with vacuum): 13 s (24 k-points) and 14 s (25 k-points) on 16 vCPUs (AMD EPYC).", "r²SCAN+rVV10 single point with band energies, 4 runs (16 atoms, cell with vacuum): from 12 s (24 k-points, bands at 11 k-points) to 16 s (25 k-points, bands at 11 k-points) on 4 vCPUs (AMD EPYC), summing to 55 s.", "HSE06 single point with band energies (16 atoms, 30 k-points, bands at 3 k-points): 23 s on 32 vCPUs (AMD EPYC).", "HSE06 single point with band energies (16 atoms, 64 k-points, bands at 4 k-points): 27 s on 16 vCPUs (AMD EPYC).", "r²SCAN+rVV10+SOC single point with band energies, 2 runs (16 atoms, 18 k-points, cell with vacuum): 25 s (bands at 14 k-points) and 32 s (with a search for the band edges over many further k-points) on 16 vCPUs (AMD EPYC).", "Together these used 64 vCPU-minutes."]}}